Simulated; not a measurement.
{"formula": "Mn3InC", "space_group": "Pm-3m", "property": "surface energy and work function", "of": {"face": "(1 0 0)", "terminations": ["Mn2C, with MnIn at 2.00 Å beneath it as cut", "MnIn, with Mn2C at 2.00 Å beneath it as cut"]}, "method": {"name": "r²SCAN on a slab", "program": "dft", "known_error": "In our r²SCAN tests on four faces of Fe and Ni, work functions were 0.25 to 1.0 eV too low, and Fe's mean surface energy matched measurement; other magnets' are untested."}, "notes": ["The slab was started in the crystal's magnetic order, and no other was tried at the face.", "The surface stress is rough: in our test on one face of a metal, it went from 0.8 to 1.9 N/m with the mesh and the thickness.", "The moments are sizes, for each element's outermost atoms, however deep those lie. Each is within a sphere whose radius is about 0.4 of its atom's shortest bond, so a change in that bond at the face changes the value by that alone.", "The cut breaks 23.5 Mn–In (2.89 Å), 23.5 Mn–Mn (2.87 Å) and 5.9 Mn–C (2.00 Å) bonds per nm², for the two new faces together.", "The slab's two sides differ, so its energy and stress are their means, and any pair of numbers is in the order of the terminations.", "The slab is bare and stoichiometric. A learned potential (PET-OMat) chose its cut and starting positions, from which r²SCAN relaxed it, with its middle held. A reconstruction may have been missed, and no other thickness was tried.", "The remaining notes are on the crystal's structure and ground state.", "r²SCAN can give a metal moments that are too large, or that the real one lacks, and can choose the wrong order.", "r²SCAN's large moments on Mn made several metals' volumes over 5% too large in our tests."], "caution": "The crystal's structure or ground state is in some doubt; see the notes after the results.", "values": {"mean_surface_energy_J_per_m2": 1.39, "work_function_eV": [4.08, 4.33], "mean_tensile_surface_stress_averaged_over_directions_N_per_m": 2.3, "outer_atoms_move_out_from_slab_middle_A": [{"Mn": 0.04, "C": 0.03}, {"In": 0.17, "Mn": 0.02}], "moment_within_spheres_of_topmost_atoms_μB": [{"Mn": 3.38}, {"Mn": 3.53}], "their_moment_within_spheres_in_the_crystal_μB": [{"Mn": 3.19}, {"Mn": 2.91}]}, "structure": {"cell": {"a": 4.085}, "sites": [["Mn", "3c", 0, 0.5, 0.5], ["In", "1a", 0, 0, 0], ["C", "1b", 0.5, 0.5, 0.5]], "relaxed_in": "r²SCAN", "starting_structure": "a calculated one from the Materials Project", "slab": {"atoms": 20, "thickness_A": 16.0, "surface_cell": {"a": 4.12, "b": 4.12, "gamma": 90.0}}}, "ground_state": {"method": "r²SCAN", "program": "dft", "energy_above_hull_meV_per_atom": 0, "magnetic_order": "antiferromagnetic", "kind_of_order_is_decided_in_this_method": false}, "notes_on_the_results": {"notes": ["Another cut of this face gives 1.39 J/m², as the mean of its two sides.", "The remaining notes are on the crystal's structure and ground state.", "The magnetic order is undecided, since the lowest states are too close to rank with confidence.", "In its magnetic order, a distortion strains the crystal by up to 1.9% and shifts atoms by up to 0.02 Å, which is averaged out in the structure that is given."]}, "run_times": {"this_property": ["The learned potential PET-OMat, first guess at the structure, which DFT may not use (10 atoms): 6 s on 4 vCPUs (Intel Xeon).", "The learned potential PET-OMat, screening and relaxations of candidate slabs, 3 runs (at most 96 atoms): from 33 s (1 face) to 2.3 min (7 faces) on 16 vCPUs (AMD EPYC), summing to 3.7 min.", "r²SCAN relaxation in a fixed cell, 6 runs (spin-polarised, cell with vacuum): from 36 s (20 atoms, 81 k-points, 5 steps) to 4.5 min (50 atoms, 28 k-points, 6 steps) on 16 vCPUs (Intel Xeon), summing to 13 min.", "r²SCAN single point, 9 runs (spin-polarised): from 21 s (10 atoms, 1,764 k-points) to 5.5 min (50 atoms, 60 k-points, cell with vacuum) on 16 vCPUs, summing to 16 min.", "Together these used 8.7 vCPU-hours.", "These runs were for 6 cuts of its faces together."]}}